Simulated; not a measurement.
{"formula": "CaMoO4", "space_group": "I4_1/a", "property": "relaxed structure and ground state", "method": {"name": "AM05", "program": "VASP 6.6.1", "in_general": "The crystal is relaxed with density functional theory in VASP, a plane-wave PAW code, using AM05, a GGA functional, with spin. DFT starts from a learned potential's guess (PET-MAD or PET-OMat) where that lies near the starting structure, and from the starting structure too where the guess goes far. A few collinear magnetic orders are tried wherever a moment survives, and the relaxation keeps the starting symmetry unless such an order lowers it. All this is at 0 K, for perfectly ordered crystals, without zero-point energy, spin–orbit coupling, a Hubbard U or long-range dispersion forces. VASP gives the energies, forces and stresses, and our own optimiser moves the atoms and the cell, with the stress corrected for the finite cutoff."}, "structure": {"origin_choice": 2, "cell": {"a": 5.227, "c": 11.397}, "sites": [["Ca", "4a", 0, 0.25, 0.125], ["Mo", "4b", 0, 0.25, 0.625], ["O", "16f", 0.1491, 0.0069, 0.7097]], "relaxed_in": "AM05", "starting_structure": "a measured one from the Crystallography Open Database", "before_relaxation": {"space_group": "I4_1/a", "origin_choice": 2, "cell": {"a": 5.224, "c": 11.428}, "sites": [["Ca", "4a", 0, 0.25, 0.125], ["Mo", "4b", 0, 0.25, 0.625], ["O", "16f", 0.1481, 0.0066, 0.7094]]}}, "values": {"volume_Å3_per_atom": 12.97, "density_g_per_cm3": 4.27, "band_gap_eV": 3.42, "least_direct_gap_eV": 3.42, "magnetic_order": "none"}, "measured": ["Measured at 298 K: a = 5.224 Å and c = 11.428 Å (Murai et al., Journal of Mineralogical and Petrological Sciences, 2023; COD 1570754). The relaxed volume is 0.2% smaller. In the measured cell, the relaxed fractional coordinates put every atom within 0.01 Å of its measured place."], "notes_on_the_results": {"notes": ["Relaxed CaMoO₄: space group I4_1/a, 12 atoms in the primitive cell, 12.97 Å³ per atom, 4.27 g/cm³", "Neighbours: Ca has 8 O (4 at 2.44 and 4 at 2.47 Å) [CaO₈ triangular dodecahedron]. Mo has 4 O at 1.78 Å [MoO₄ tetrahedron, angles 107 to 114°]. O has 1 Mo at 1.78 Å and 2 Ca at 2.44 and 2.47 Å. The shortest Ca–Mo distance is 3.70 Å, Ca–Ca 3.87 Å and Mo–Mo 3.87 Å.", "Elemental O couldn't be calculated in AM05, so there is no formation energy.", "Magnetism: no moments survive from a start with parallel spins.", "Band gap (AM05): 3.42 eV, direct, at Γ."]}, "run_times": {"this_calculation": ["VASP, AM05 single point, 2 runs (12 atoms): 41 s (128 k-points) and 61 s (32 k-points, spin-polarised, light settings) on 16 vCPUs (AMD EPYC).", "The learned potential PET-OMat, finite-difference Hessian to precondition DFT's relaxation (12 atoms): 9 s on 4 vCPUs (AMD EPYC).", "VASP, AM05 relaxation (12 atoms, 32 k-points, 3 steps): 46 s on 16 vCPUs (AMD EPYC).", "VASP, AM05 single point with band energies (12 atoms, 75 k-points, bands at 83 k-points): 74 s on 16 vCPUs (AMD EPYC).", "Together these used 60 vCPU-minutes."]}}